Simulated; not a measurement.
{"formula": "ScIr2", "space_group": "P6_3/mmc", "property": "optical response and colour of a metal", "method": {"name": "r²SCAN", "program": "dft", "known_error": "In our tests on 21 metals, its reflectance near 633 nm missed the measured one by 4 percentage points in the median, but by 19 to 28 in copper, TiN and AuAl₂, and in an earlier test by 38 in VN."}, "notes": ["The spectrum is that of independent particles, without local fields or spin–orbit coupling. The free electrons' damping isn't calculated, but taken as 0.1 eV. The transitions between bands are smeared by 0.1 eV, and their lifetimes, which would smooth peaks and dips, are left out.", "A reflectance is a flat surface's at normal incidence, and the colour is that of its mirror reflection in daylight. They and ε are means over polarisations. The film is free-standing and has that mean ε, and the sunlight is AM1.5G. The sphere is far smaller than the wavelength, and a value for a range is a mean over photon energy. The dip is the lowest clear local minimum from 390 to 750 nm, and its place is only rough.", "The lowest plasmon is taken as the first energy at which ε₁ rises through zero with an ε₂ under 2, or under 5 if that zero is sharp. The strongest peak of energy loss can lie far higher. Over 8 eV ε₁ often grazes zero, so the plasmon can be many eV wide, and another zero could have counted. Its energy hasn't been tested against measurement."], "values": {"unscreened_plasma_energy_of_free_electrons_eV": 2.17, "least_unscreened_plasma_energy_over_polarisations_eV": 1.72, "polarisation_of_plasmon_and_onset": "along c", "lowest_plasmon_eV": 21.2, "interband_onset_eV": null, "reflectance_percent": {"450 nm": 64, "550 nm": 65, "633 nm": 66, "650 nm": 65}, "permittivity_at_633_nm": {"ε1": 0.23, "ε2": 46}, "dip_in_reflectance": {"wavelength_nm": 740, "reflectance_percent": 60}, "interband_ε2": {"0.5 eV": 75, "0.75 eV": 82, "1 eV": 56, "1.25 eV": 46, "1.5 eV": 39, "2 eV": 44, "3 eV": 18, "5 eV": 9.0}, "colour_CIELAB": {"L*": 85, "a*": 1, "b*": 2, "C*": 2}, "sunlight_absorbed_by_an_opaque_piece_percent": 36, "daylight_through_a_10_nm_film_percent": 12, "width_of_hyperbolic_range_eV": 0.0, "absorption_of_a_small_sphere_in_water_um2_per_um3": {"400 to 700 nm": 9.9, "700 to 1350 nm": 3.1}, "mean_interband_ε2_from_800_to_2500_nm": 60}, "structure": {"cell": {"a": 5.204, "c": 8.45}, "sites": [["Sc", "4f", "1/3", "2/3", 0.0691], ["Ir", "2a", 0, 0, 0], ["Ir", "6h", 0.8291, 0.6582, 0.25]], "relaxed_in": "r²SCAN", "starting_structure": "a calculated one from the Open Quantum Materials Database"}, "ground_state": {"method": "r²SCAN", "program": "dft", "energy_above_hull_meV_per_atom": 0, "magnetic_order": "none"}, "notes_on_the_results": {"notes": ["The free electrons' plasma energy is 2.17 eV (1.7 across c and 2.9 along c). The plasmon is given for light polarised along c, where the crystal conducts best. That polarisation's ε₁ first rises through zero at 0.45 eV, but with an ε₂ of 81 that is too damped to count as a plasmon. The lowest zero that is sharp, or has little loss, is the plasmon at 21.20 eV.", "For light polarised along c, the ε₂ of the transitions between bands is already over 1 at 0.3 eV, the lowest energy that is looked at, so no onset is given. A clear window, in which it stays under 1 just above the plasmon, is looked for only where the plasmon lies under 5 eV.", "At 633 nm, by axis, ε is 0.93 + 44i across c and −1.2 + 48i along c.", "The absorption of a small sphere of it in water has no strong, clear peak between 0.5 and 5 eV, but rises to 58 μm² per μm³ by 5 eV. The sphere's plasmon needs ε₁ near −3.5 and a small ε₂.", "From 0.3 eV, the lowest energy that is looked at, to 0.44 eV, ε₁ is negative for one polarisation and positive for another. But to count as hyperbolic it has to be larger in size than ε₂ in both, and no such range is 0.05 eV wide. Within that stretch it comes nearest at 0.30 eV, where ε is 64 + 90i across c and −40 + 136i along c."]}, "run_times": {"this_property": ["r²SCAN single point with independent-particle optics (12 atoms, 405 k-points, 211 bands, k·p interpolation between the k-points): 2.1 min on 4 vCPUs (AMD EPYC)."]}}